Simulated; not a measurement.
{"series": "on hydroxylated α-Al₂O₃(0001), with 15.3 bridging OH per nm²: ZnL₂ binds at O–H and loses L as HL", "what_changes": "the ligand L", "about": "These values are gathered from the members' own records, and the series may have further members that aren't given here. A pair of members is compared in the methods that have both. The methods disagree on it if two put it in opposite orders, each by more than any stated margin, and it's otherwise too close to tell if one is within that margin. Signs are counted likewise. A percentage is null where the mean size is within the margin. Agreement between methods doesn't show that they're right.", "quantities": [{"quantity": "the barrier from the lowest earlier minimum on the surface to the saddle, in eV", "methods_and_checks": ["Plane-wave PAW DFT on slabs in VASP 6.6.1, with no zero-point terms. A learned potential proposed the structures, r²SCAN+rVV10 converged them, and any other method is a single point on those. This sort of step missed our check against measurements. Against 4 measured apparent activation energies, of silanes with silica's OH and of water with Al–CH₃, with zero-point terms added, r²SCAN+rVV10 was off by 0.27 eV on average (31% of their mean size), and too low in 2. On the same structures the error was 0.26 eV (30%) in HSE06-D3(BJ), 0.28 eV (33%) in rev-vdW-DF2, 0.48 eV (56%) in RPBE. Of 5 differences over 0.3 eV between those cases, r²SCAN+rVV10 had the right sign in 3, and was off by 0.45 eV (55%) on average. One reference was measured in supercritical CO₂, and one is our slope through two measured rates. No barrier of a metal precursor, or on a nitride, was checked. As a rough test of energies, one molecule's ligand exchanges in r²SCAN+rVV10 released this share of a whole cycle's measured heat, which includes the film's condensation: 72% for Al₂O₃. These checks, and any counts of repeated searches, are from calculations in our DFT code, another code. On our DFT code's structures for 81 cases, VASP's barriers and energies differed from that code's by a mean 0.016 eV in r²SCAN+rVV10 (1.4% of their mean size), by 0.009 eV or less in HSE06-D3(BJ) and RPBE (under 1%), and by 0.031 eV in rev-vdW-DF2 (3%). In the 38 quickest of 64 cases that were repeated whole, r²SCAN+rVV10's values differed by a median 0.013 eV (1%). But three of those searches ended with another path or site, and had values up to fourfold, or 1.5 eV, apart. RPBE has no dispersion term, so can put a state that dispersion binds, as it does a large adsorbed molecule, far too high. The methods' agreement is therefore also counted without it."], "members": [{"member": "Cl", "note": "Its own record lists a doubt. Its saddle is very loose, or another motion's.", "r²SCAN+rVV10": 1.61, "HSE06-D3(BJ)": 1.64, "rev-vdW-DF2": 1.51, "RPBE": 1.46}, {"member": "Me", "r²SCAN+rVV10": 0.76, "HSE06-D3(BJ)": 0.81, "rev-vdW-DF2": 0.75, "RPBE": 0.83}], "agreement": {"margin": 0.03, "all methods but RPBE": {"on_each_member's_sign": {"agree": 2, "disagree": 0}, "on_each_pair's_order": {"agree": 1, "disagree": 0}}, "all methods": {"on_each_member's_sign": {"agree": 2, "disagree": 0}, "on_each_pair's_order": {"agree": 1, "disagree": 0}}, "HSE06-D3(BJ) against r²SCAN+rVV10": {"on_each_member's_sign": {"agree": 2, "disagree": 0}, "on_each_pair's_order": {"agree": 1, "disagree": 0}, "mean_difference": 0.04, "mean_absolute_difference_as_percent_of_the_mean_size": 3.4, "mean_absolute_difference_in_changes_between_members_as_percent_of_their_mean_size": 2.4}, "rev-vdW-DF2 against r²SCAN+rVV10": {"on_each_member's_sign": {"agree": 2, "disagree": 0}, "on_each_pair's_order": {"agree": 1, "disagree": 0}, "mean_difference": -0.055, "mean_absolute_difference_as_percent_of_the_mean_size": 4.6, "mean_absolute_difference_in_changes_between_members_as_percent_of_their_mean_size": 10.6}, "RPBE against r²SCAN+rVV10": {"on_each_member's_sign": {"agree": 2, "disagree": 0}, "on_each_pair's_order": {"agree": 1, "disagree": 0}, "mean_difference": -0.04, "mean_absolute_difference_as_percent_of_the_mean_size": 9.3, "mean_absolute_difference_in_changes_between_members_as_percent_of_their_mean_size": 25.9}}}, {"quantity": "the largest rise on the whole way from the reactants to the products, any desorption included, in eV", "methods_and_checks": ["Plane-wave PAW DFT on slabs in VASP 6.6.1, with no zero-point terms. A learned potential proposed the structures, r²SCAN+rVV10 converged them, and any other method is a single point on those. This sort of step missed our check against measurements. Against 4 measured apparent activation energies, of silanes with silica's OH and of water with Al–CH₃, with zero-point terms added, r²SCAN+rVV10 was off by 0.27 eV on average (31% of their mean size), and too low in 2. On the same structures the error was 0.26 eV (30%) in HSE06-D3(BJ), 0.28 eV (33%) in rev-vdW-DF2, 0.48 eV (56%) in RPBE. Of 5 differences over 0.3 eV between those cases, r²SCAN+rVV10 had the right sign in 3, and was off by 0.45 eV (55%) on average. One reference was measured in supercritical CO₂, and one is our slope through two measured rates. No barrier of a metal precursor, or on a nitride, was checked. As a rough test of energies, one molecule's ligand exchanges in r²SCAN+rVV10 released this share of a whole cycle's measured heat, which includes the film's condensation: 72% for Al₂O₃. These checks, and any counts of repeated searches, are from calculations in our DFT code, another code. On our DFT code's structures for 81 cases, VASP's barriers and energies differed from that code's by a mean 0.016 eV in r²SCAN+rVV10 (1.4% of their mean size), by 0.009 eV or less in HSE06-D3(BJ) and RPBE (under 1%), and by 0.031 eV in rev-vdW-DF2 (3%). In the 38 quickest of 64 cases that were repeated whole, r²SCAN+rVV10's values differed by a median 0.013 eV (1%). But three of those searches ended with another path or site, and had values up to fourfold, or 1.5 eV, apart. RPBE has no dispersion term, so can put a state that dispersion binds, as it does a large adsorbed molecule, far too high. The methods' agreement is therefore also counted without it."], "members": [{"member": "Cl", "note": "Its own record lists a doubt.", "r²SCAN+rVV10": 2.0, "HSE06-D3(BJ)": 2.0, "rev-vdW-DF2": 1.82, "RPBE": 1.47}, {"member": "Me", "r²SCAN+rVV10": 0.76, "HSE06-D3(BJ)": 0.81, "rev-vdW-DF2": 0.75, "RPBE": 1.18}], "agreement": {"margin": 0.03, "all methods but RPBE": {"on_each_member's_sign": {"agree": 2, "disagree": 0}, "on_each_pair's_order": {"agree": 1, "disagree": 0}}, "all methods": {"on_each_member's_sign": {"agree": 2, "disagree": 0}, "on_each_pair's_order": {"agree": 1, "disagree": 0}}, "HSE06-D3(BJ) against r²SCAN+rVV10": {"on_each_member's_sign": {"agree": 2, "disagree": 0}, "on_each_pair's_order": {"agree": 1, "disagree": 0}, "mean_difference": 0.025, "mean_absolute_difference_as_percent_of_the_mean_size": 1.8, "mean_absolute_difference_in_changes_between_members_as_percent_of_their_mean_size": 4.0}, "rev-vdW-DF2 against r²SCAN+rVV10": {"on_each_member's_sign": {"agree": 2, "disagree": 0}, "on_each_pair's_order": {"agree": 1, "disagree": 0}, "mean_difference": -0.095, "mean_absolute_difference_as_percent_of_the_mean_size": 6.9, "mean_absolute_difference_in_changes_between_members_as_percent_of_their_mean_size": 13.7}, "RPBE against r²SCAN+rVV10": {"on_each_member's_sign": {"agree": 2, "disagree": 0}, "on_each_pair's_order": {"agree": 1, "disagree": 0}, "mean_difference": -0.055, "mean_absolute_difference_as_percent_of_the_mean_size": 34.4, "mean_absolute_difference_in_changes_between_members_as_percent_of_their_mean_size": 76.6}}}, {"quantity": "the saddle's energy from the gas, in eV", "methods_and_checks": ["Plane-wave PAW DFT on slabs in VASP 6.6.1, with no zero-point terms. A learned potential proposed the structures, r²SCAN+rVV10 converged them, and any other method is a single point on those. This sort of step missed our check against measurements. Against 4 measured apparent activation energies, of silanes with silica's OH and of water with Al–CH₃, with zero-point terms added, r²SCAN+rVV10 was off by 0.27 eV on average (31% of their mean size), and too low in 2. On the same structures the error was 0.26 eV (30%) in HSE06-D3(BJ), 0.28 eV (33%) in rev-vdW-DF2, 0.48 eV (56%) in RPBE. Of 5 differences over 0.3 eV between those cases, r²SCAN+rVV10 had the right sign in 3, and was off by 0.45 eV (55%) on average. One reference was measured in supercritical CO₂, and one is our slope through two measured rates. No barrier of a metal precursor, or on a nitride, was checked. As a rough test of energies, one molecule's ligand exchanges in r²SCAN+rVV10 released this share of a whole cycle's measured heat, which includes the film's condensation: 72% for Al₂O₃. These checks, and any counts of repeated searches, are from calculations in our DFT code, another code. On our DFT code's structures for 81 cases, VASP's barriers and energies differed from that code's by a mean 0.016 eV in r²SCAN+rVV10 (1.4% of their mean size), by 0.009 eV or less in HSE06-D3(BJ) and RPBE (under 1%), and by 0.031 eV in rev-vdW-DF2 (3%). In the 38 quickest of 64 cases that were repeated whole, r²SCAN+rVV10's values differed by a median 0.013 eV (1%). But three of those searches ended with another path or site, and had values up to fourfold, or 1.5 eV, apart. RPBE has no dispersion term, so can put a state that dispersion binds, as it does a large adsorbed molecule, far too high. The methods' agreement is therefore also counted without it."], "members": [{"member": "Cl", "note": "Its own record lists a doubt. Its saddle is very loose, or another motion's.", "r²SCAN+rVV10": -0.32, "HSE06-D3(BJ)": -0.35, "rev-vdW-DF2": -0.1, "RPBE": 0.8}, {"member": "Me", "r²SCAN+rVV10": -0.01, "HSE06-D3(BJ)": 0.01, "rev-vdW-DF2": 0.22, "RPBE": 1.18}], "agreement": {"margin": 0.03, "all methods but RPBE": {"on_each_member's_sign": {"agree": 1, "disagree": 0, "too_close_to_tell": 1}, "on_each_pair's_order": {"agree": 1, "disagree": 0}}, "all methods": {"on_each_member's_sign": {"agree": 0, "disagree": 1, "too_close_to_tell": 1}, "on_each_pair's_order": {"agree": 1, "disagree": 0}}, "HSE06-D3(BJ) against r²SCAN+rVV10": {"on_each_member's_sign": {"agree": 1, "disagree": 0, "too_close_to_tell": 1}, "on_each_pair's_order": {"agree": 1, "disagree": 0}, "mean_difference": -0.005, "mean_absolute_difference_as_percent_of_the_mean_size": 15.2, "mean_absolute_difference_in_changes_between_members_as_percent_of_their_mean_size": 16.1}, "rev-vdW-DF2 against r²SCAN+rVV10": {"on_each_member's_sign": {"agree": 1, "disagree": 0, "too_close_to_tell": 1}, "on_each_pair's_order": {"agree": 1, "disagree": 0}, "mean_difference": 0.225, "mean_absolute_difference_as_percent_of_the_mean_size": 136.4, "mean_absolute_difference_in_changes_between_members_as_percent_of_their_mean_size": 3.2}, "RPBE against r²SCAN+rVV10": {"on_each_member's_sign": {"agree": 0, "disagree": 1, "too_close_to_tell": 1}, "on_each_pair's_order": {"agree": 1, "disagree": 0}, "mean_difference": 1.16, "mean_absolute_difference_as_percent_of_the_mean_size": 700.0, "mean_absolute_difference_in_changes_between_members_as_percent_of_their_mean_size": 22.6}}}, {"quantity": "the adsorption energy, in eV", "methods_and_checks": ["Plane-wave PAW DFT on slabs in VASP 6.6.1, with no zero-point terms. A learned potential proposed the structures, r²SCAN+rVV10 converged them, and any other method is a single point on those. This sort of step missed our check against measurements. Against 4 measured apparent activation energies, of silanes with silica's OH and of water with Al–CH₃, with zero-point terms added, r²SCAN+rVV10 was off by 0.27 eV on average (31% of their mean size), and too low in 2. On the same structures the error was 0.26 eV (30%) in HSE06-D3(BJ), 0.28 eV (33%) in rev-vdW-DF2, 0.48 eV (56%) in RPBE. Of 5 differences over 0.3 eV between those cases, r²SCAN+rVV10 had the right sign in 3, and was off by 0.45 eV (55%) on average. One reference was measured in supercritical CO₂, and one is our slope through two measured rates. No barrier of a metal precursor, or on a nitride, was checked. As a rough test of energies, one molecule's ligand exchanges in r²SCAN+rVV10 released this share of a whole cycle's measured heat, which includes the film's condensation: 72% for Al₂O₃. These checks, and any counts of repeated searches, are from calculations in our DFT code, another code. On our DFT code's structures for 81 cases, VASP's barriers and energies differed from that code's by a mean 0.016 eV in r²SCAN+rVV10 (1.4% of their mean size), by 0.009 eV or less in HSE06-D3(BJ) and RPBE (under 1%), and by 0.031 eV in rev-vdW-DF2 (3%). In the 38 quickest of 64 cases that were repeated whole, r²SCAN+rVV10's values differed by a median 0.013 eV (1%). But three of those searches ended with another path or site, and had values up to fourfold, or 1.5 eV, apart. RPBE has no dispersion term, so can put a state that dispersion binds, as it does a large adsorbed molecule, far too high. The methods' agreement is therefore also counted without it."], "members": [{"member": "Cl", "note": "Its own record lists a doubt.", "r²SCAN+rVV10": -1.93, "HSE06-D3(BJ)": -1.99, "rev-vdW-DF2": -1.62, "RPBE": -0.65}, {"member": "Me", "r²SCAN+rVV10": -0.77, "HSE06-D3(BJ)": -0.8, "rev-vdW-DF2": -0.54, "RPBE": 0.35}], "agreement": {"margin": 0.03, "all methods but RPBE": {"on_each_member's_sign": {"agree": 2, "disagree": 0}, "on_each_pair's_order": {"agree": 1, "disagree": 0}}, "all methods": {"on_each_member's_sign": {"agree": 1, "disagree": 1}, "on_each_pair's_order": {"agree": 1, "disagree": 0}}, "HSE06-D3(BJ) against r²SCAN+rVV10": {"on_each_member's_sign": {"agree": 2, "disagree": 0}, "on_each_pair's_order": {"agree": 1, "disagree": 0}, "mean_difference": -0.045, "mean_absolute_difference_as_percent_of_the_mean_size": 3.3, "mean_absolute_difference_in_changes_between_members_as_percent_of_their_mean_size": 2.6}, "rev-vdW-DF2 against r²SCAN+rVV10": {"on_each_member's_sign": {"agree": 2, "disagree": 0}, "on_each_pair's_order": {"agree": 1, "disagree": 0}, "mean_difference": 0.27, "mean_absolute_difference_as_percent_of_the_mean_size": 20.0, "mean_absolute_difference_in_changes_between_members_as_percent_of_their_mean_size": 6.9}, "RPBE against r²SCAN+rVV10": {"on_each_member's_sign": {"agree": 1, "disagree": 1}, "on_each_pair's_order": {"agree": 1, "disagree": 0}, "mean_difference": 1.2, "mean_absolute_difference_as_percent_of_the_mean_size": 88.9, "mean_absolute_difference_in_changes_between_members_as_percent_of_their_mean_size": 13.8}}}, {"quantity": "the reaction energy, in eV", "methods_and_checks": ["Plane-wave PAW DFT on slabs in VASP 6.6.1, with no zero-point terms. A learned potential proposed the structures, r²SCAN+rVV10 converged them, and any other method is a single point on those. This sort of step missed our check against measurements. Against 4 measured apparent activation energies, of silanes with silica's OH and of water with Al–CH₃, with zero-point terms added, r²SCAN+rVV10 was off by 0.27 eV on average (31% of their mean size), and too low in 2. On the same structures the error was 0.26 eV (30%) in HSE06-D3(BJ), 0.28 eV (33%) in rev-vdW-DF2, 0.48 eV (56%) in RPBE. Of 5 differences over 0.3 eV between those cases, r²SCAN+rVV10 had the right sign in 3, and was off by 0.45 eV (55%) on average. One reference was measured in supercritical CO₂, and one is our slope through two measured rates. No barrier of a metal precursor, or on a nitride, was checked. As a rough test of energies, one molecule's ligand exchanges in r²SCAN+rVV10 released this share of a whole cycle's measured heat, which includes the film's condensation: 72% for Al₂O₃. These checks, and any counts of repeated searches, are from calculations in our DFT code, another code. On our DFT code's structures for 81 cases, VASP's barriers and energies differed from that code's by a mean 0.016 eV in r²SCAN+rVV10 (1.4% of their mean size), by 0.009 eV or less in HSE06-D3(BJ) and RPBE (under 1%), and by 0.031 eV in rev-vdW-DF2 (3%). In the 38 quickest of 64 cases that were repeated whole, r²SCAN+rVV10's values differed by a median 0.013 eV (1%). But three of those searches ended with another path or site, and had values up to fourfold, or 1.5 eV, apart. RPBE has no dispersion term, so can put a state that dispersion binds, as it does a large adsorbed molecule, far too high. The methods' agreement is therefore also counted without it."], "members": [{"member": "Cl", "note": "Its own record lists a doubt.", "r²SCAN+rVV10": -0.33, "HSE06-D3(BJ)": -0.37, "rev-vdW-DF2": -0.08, "RPBE": 0.53}, {"member": "Me", "r²SCAN+rVV10": -1.42, "HSE06-D3(BJ)": -1.42, "rev-vdW-DF2": -1.23, "RPBE": -0.77}], "agreement": {"margin": 0.03, "all methods but RPBE": {"on_each_member's_sign": {"agree": 2, "disagree": 0}, "on_each_pair's_order": {"agree": 1, "disagree": 0}}, "all methods": {"on_each_member's_sign": {"agree": 1, "disagree": 1}, "on_each_pair's_order": {"agree": 1, "disagree": 0}}, "HSE06-D3(BJ) against r²SCAN+rVV10": {"on_each_member's_sign": {"agree": 2, "disagree": 0}, "on_each_pair's_order": {"agree": 1, "disagree": 0}, "mean_difference": -0.02, "mean_absolute_difference_as_percent_of_the_mean_size": 2.3, "mean_absolute_difference_in_changes_between_members_as_percent_of_their_mean_size": 3.7}, "rev-vdW-DF2 against r²SCAN+rVV10": {"on_each_member's_sign": {"agree": 2, "disagree": 0}, "on_each_pair's_order": {"agree": 1, "disagree": 0}, "mean_difference": 0.22, "mean_absolute_difference_as_percent_of_the_mean_size": 25.1, "mean_absolute_difference_in_changes_between_members_as_percent_of_their_mean_size": 5.5}, "RPBE against r²SCAN+rVV10": {"on_each_member's_sign": {"agree": 1, "disagree": 1}, "on_each_pair's_order": {"agree": 1, "disagree": 0}, "mean_difference": 0.755, "mean_absolute_difference_as_percent_of_the_mean_size": 86.3, "mean_absolute_difference_in_changes_between_members_as_percent_of_their_mean_size": 19.3}}}]}